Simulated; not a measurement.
{"formula": "Ru6AlSi5", "space_group": "Immm", "property": "optical response and colour of a metal", "method": {"name": "r²SCAN", "program": "dft", "known_error": "In our tests on 21 metals, its reflectance near 633 nm missed the measured one by 4 percentage points in the median, but by 19 to 28 in copper, TiN and AuAl₂, and in an earlier test by 38 in VN."}, "notes": ["The spectrum is that of independent particles, without local fields or spin–orbit coupling. The free electrons' damping isn't calculated, but taken as 0.1 eV. The transitions between bands are smeared by 0.1 eV, and their lifetimes, which would smooth peaks and dips, are left out.", "A reflectance is a flat surface's at normal incidence, and the colour is that of its mirror reflection in daylight. They and ε are means over polarisations. The film is free-standing and has that mean ε, and the sunlight is AM1.5G. The sphere is far smaller than the wavelength, and a value for a range is a mean over photon energy.", "The lowest plasmon is taken as the first energy at which ε₁ rises through zero with an ε₂ under 2, or under 5 if that zero is sharp. The strongest peak of energy loss can lie far higher. Over 8 eV ε₁ often grazes zero, so the plasmon can be many eV wide, and another zero could have counted. Its energy hasn't been tested against measurement."], "structure": {"cell": {"a": 4.126, "b": 5.841, "c": 12.381}, "sites": [["Ru", "4g", 0, 0.2567, 0], ["Ru", "8l", 0, 0.2466, 0.3308], ["Al", "2b", 0, 0.5, 0.5], ["Si", "2c", 0.5, 0.5, 0], ["Si", "4i", 0, 0, 0.163], ["Si", "4j", 0.5, 0, 0.3325]], "relaxed_in": "r²SCAN", "starting_structure": "a guess, made by putting other elements into another crystal's structure, and relaxing or resizing it with learned potentials"}, "values": {"unscreened_plasma_energy_of_free_electrons_eV": 5.98, "least_unscreened_plasma_energy_over_polarisations_eV": 5.91, "polarisation_of_plasmon_and_onset": "none, as they are those of the mean ε", "lowest_plasmon_eV": 23.94, "interband_onset_eV": null, "reflectance_percent": {"450 nm": 40, "550 nm": 38, "633 nm": 35, "650 nm": 34}, "permittivity_at_633_nm": {"ε1": 8.7, "ε2": 9.2}, "interband_ε2": {"0.5 eV": 18, "0.75 eV": 6.2, "1 eV": 2.7, "1.25 eV": 3.0, "1.5 eV": 4.3, "2 eV": 9.1, "3 eV": 14, "5 eV": 7.6}, "colour_CIELAB": {"L*": 68, "a*": -1, "b*": -3, "C*": 3}, "sunlight_absorbed_by_an_opaque_piece_percent": 49, "daylight_through_a_10_nm_film_percent": 37, "width_of_hyperbolic_range_eV": 0.0, "absorption_of_a_small_sphere_in_water_um2_per_um3": {"400 to 700 nm": 9.6, "700 to 1350 nm": 12}, "mean_interband_ε2_from_800_to_2500_nm": 5.4}, "ground_state": {"method": "r²SCAN", "program": "dft", "energy_above_hull_meV_per_atom": 0, "magnetic_order": "none"}, "notes_on_the_results": {"notes": ["The free electrons' plasma energy is 5.98 eV (6.0 along a, 6.0 along b and 5.9 along c). The mean ε₁ first rises through zero at 1.46 eV, but with an ε₂ of 5.2 that is too damped to count as a plasmon. The lowest zero that is sharp, or has little loss, is the plasmon at 23.94 eV.", "Up to 8 eV, the mean ε₂ of the transitions between bands has a local peak of 19 at 3.3 eV. It is already over 1 at 0.3 eV, the lowest energy that is looked at, so no onset is given. A clear window, in which it stays under 1 just above the plasmon, is looked for only where the plasmon lies under 5 eV.", "Between 0.5 and 5 eV, a small sphere of it in water absorbs with its most prominent peak at 1.35 eV, where its cross-section for each volume is 30 μm² per μm³ and ε is −3.6 + 4.7i for the polarisation that absorbs most. By 5 eV that cross-section has risen further, to 57. The sphere's plasmon needs ε₁ near −3.5 and a small ε₂.", "From 4.21 eV to 4.29 eV, ε₁ is negative for one polarisation and positive for another, and that is the widest of several such stretches. But to count as hyperbolic it has to be larger in size than ε₂ in both, and no such range is 0.05 eV wide. Within that stretch it comes nearest at 4.24 eV, where ε is 1.1 + 12i along a, −0.04 + 12i along b and −0.22 + 13i along c."]}, "run_times": {"this_property": ["r²SCAN single point with independent-particle optics (12 atoms, 432 k-points, 138 bands, k·p interpolation between the k-points): 2.6 min on 4 vCPUs (AMD EPYC)."]}}